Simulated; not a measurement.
{"formula": "RhZnGe", "space_group": "P4/nmm", "property": "Bader charges", "method": {"name": "r²SCAN, with Bader's analysis of the density", "program": "our DFT code", "known_error": "In our tests on over 100 crystals, our DFT code's and VASP's mean charges of an element differed by 0.01 e in the median, and by about 0.3 e at most, in perchlorates, where our DFT code's match a calculation with all the electrons."}, "notes": ["A Bader charge is not an oxidation state: in a salt it's usually smaller, and in an alloy it also counts how the atoms share the space.", "Our own script averages the atoms' charges, and gives any maximum of the density on a bond between two like atoms of a non-metal or metalloid to those atoms.", "Electrons between the atoms, as in an electride, count as an atom's unless the density has a maximum there."], "values": {"mean_charges_e": {"Rh": -0.6, "Zn": 0.22, "Ge": 0.38}, "mean_basin_volumes_Å3": {"Rh": 17.3, "Zn": 12.6, "Ge": 14.5}}, "structure": {"origin_choice": 2, "cell": {"a": 3.435, "c": 7.519}, "sites": [["Rh", "2c", 0.25, 0.25, 0.2754], ["Zn", "2a", 0.75, 0.25, 0], ["Ge", "2c", 0.25, 0.25, 0.6157]], "relaxed_in": "r²SCAN", "starting_structure": "a calculated one from the Alexandria database"}, "ground_state": {"method": "r²SCAN", "program": "our DFT code", "energy_above_hull_meV_per_atom": 121, "magnetic_order": "none"}, "run_times": {"this_property": ["Our DFT code, r²SCAN single point with Bader charges (6 atoms, 968 k-points): 19 s on 4 vCPUs (AMD EPYC)."]}}